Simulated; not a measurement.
{"formula": "Sr2GdCu2GaO7", "space_group": "Ima2", "property": "band gap", "method": {"name": "HSE06, without phonons or spin–orbit coupling", "program": "dft", "known_error": "In our tests on 44 magnetic insulators of 3d metals, HSE06 missed the measured gap, mostly an edge of absorption, by 0.7 eV on average, and was usually too wide."}, "notes": ["Excitations within a partly filled d shell can absorb light far below this gap.", "HSE06 with spin–orbit coupling isn't set up here for magnets.", "Coordinates of k are in the reciprocal axes of the conventional cell.", "The remaining notes are on the crystal's structure and ground state.", "r²SCAN can choose the wrong magnetic order, or give one to a crystal that really has none."], "caution": "The crystal's structure or ground state is in some doubt; see the notes after the results.", "structure": {"cell": {"a": 22.939, "b": 5.489, "c": 5.39}, "sites": [["Sr", "8c", 0.1514, 0.0159, 0], ["Gd", "4a", 0, 0, -0.0029], ["Cu", "8c", 0.0727, 0.5008, -0.0031], ["Ga", "4b", 0.25, 0.57, 0.0386], ["O", "4b", 0.25, 0.6194, 0.3872], ["O", "8c", 0.0635, 0.2477, 0.7489], ["O", "8c", 0.066, 0.7511, 0.2455], ["O", "8c", 0.1764, 0.0432, 0.4747]], "relaxed_in": "r²SCAN", "starting_structure": "a calculated one from the Open Quantum Materials Database"}, "values": {"band_gap_eV": 2.75, "gap_type": "indirect", "valence_top_at": "zone-boundary point k = (0.5, 0.5, 0)", "conduction_bottom_at": "zone-boundary point k = (0, 0.5, 0.5)", "least_direct_gap_eV": 3.39, "least_direct_gap_at": "zone-boundary point k = (0, 0.5, 0.5)", "band_gap_with_spin_orbit_eV": null}, "ground_state": {"method": "r²SCAN", "program": "dft", "energy_above_hull_meV_per_atom": 0, "band_gap_eV": 0.46, "magnetic_order": "antiferromagnetic", "kind_of_order_is_decided_in_this_method": false}, "notes_on_the_results": {"notes": ["The remaining notes are on the crystal's structure and ground state.", "The magnetic order is undecided, since the lowest states are too close to rank with confidence."]}, "run_times": {"this_property": ["HSE06 single point with band energies (26 atoms, 25 k-points, bands at 7 k-points, spin-polarised): 3.3 min on 16 vCPUs (AMD EPYC)."]}}